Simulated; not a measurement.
{"formula": "CaAgF6", "space_group": "P-1", "property": "magnetic ordering temperature, exchange couplings and magnons", "method": {"name": "r²SCAN fit to collinear orders' energies, with a classical Monte Carlo", "program": "The DFT code and UppASD 6.0.2", "known_error": "Our tests had too few crystals with such spins to give its error."}, "notes": ["These values belong to the calculated collinear order, which may well not be the real one, and another order would have others.", "The couplings are from the energies of collinear orders, with the relaxed crystal held. 32 runs were made, in cells of up to 32 atoms. The k-meshes have 48 to 100 points.", "The model leaves out anisotropy, which can hold a collinear order against a small gain.", "The Curie–Weiss temperature is much rougher than an ordering temperature, and can have the wrong sign where couplings compete.", "A coupling's neighbours are the number of such pairs that an atom of its first site has, on average.", "With the same couplings, quantum spins S would have mean-field and Curie–Weiss temperatures (S + 1)/S times as large as these classical ones.", "The remaining notes are on the crystal's structure and ground state.", "r²SCAN can choose the wrong magnetic order, or give one to a crystal that really has none."], "caution": "Some of these results are doubtful; see the notes after them.", "structure": {"cell": {"a": 4.275, "b": 5.257, "c": 5.612, "alpha": 73.69, "beta": 66.84, "gamma": 78.31}, "sites": [["Ag", "1a", 0, 0, 0], ["Ca", "1h", 0.5, 0.5, 0.5], ["F", "2i", 0.0388, 0.7074, 0.3412], ["F", "2i", 0.3391, 0.8194, 0.7379], ["F", "2i", 0.3134, 0.2411, 0.9462]], "relaxed_in": "r²SCAN", "starting_structure": "a calculated one from the Alexandria database"}, "values": {"neel_temperature_K": null, "mean_field_temperature_K": null, "curie_weiss_temperature_K": -113, "model_keeps_the_order": false, "magnon_bandwidth_meV": null, "mean_spins_with_what_they_induce_μB": {"Ag": 1.0}, "chief_couplings": [{"pair": "Ag–Ag", "distance_Å": 4.28, "neighbours": 2, "spins": "opposed", "J_meV": -0.17}, {"pair": "Ag–Ag", "distance_Å": 6.52, "neighbours": 2, "spins": "opposed", "J_meV": -14.0}, {"pair": "Ag–Ag", "distance_Å": 8.55, "neighbours": 2, "spins": "parallel", "J_meV": -0.43}]}, "ground_state": {"method": "r²SCAN", "program": "dft", "energy_above_hull_meV_per_atom": 37, "magnetic_order": "antiferromagnetic"}, "notes_on_the_results": {"notes": ["They are fitted to E = −Σ J e·e over pairs of unit vectors, so a positive J favours parallel spins. There are 13 couplings, out to 8.6 Å, which take in those of longer bonds. Of the couplings, 10 are too small to tell from none, and taken as none. The fit misses the energies by 0.18 meV per spin, where those energies span 29 meV per spin. With only 7 of the couplings it misses by 0.40, so the others may be standing in for something else, and the results are rough. Divalent silver is like divalent copper, for which KCuF₃ came out over four times too warm, and it has hardly been tested here.", "All of one atom's couplings add up to: Ag +27.4 meV. In such a sum each counts as positive where it favours this order. In the model, parallel spins lie 28 meV per spin above this order, with the structure held.", "Cooled in UppASD, the model ends in a spiral or canted state, 0.70 meV per spin below this order. That gain is 4.9% of the cooled state's energy. In that state the Ag–Ag pairs at 4.28 Å that are opposed in this order have a mean cosine of −0.11, and the Ag–Ag pairs at 8.55 Å that are parallel in this order have a mean cosine of −0.97.", "In a classical Monte Carlo (UppASD) the cooled state orders at 20 K, against 112 K in mean field. Since that state isn't the collinear order that was calculated, neither of its temperatures is given as a value. In one direction its order has next to no stiffness, since its layers or chains are hardly coupled or since couplings cancel, and a lone layer or chain of such spins never quite orders. So the Monte Carlo's figure is only an estimate: the temperature at which the order spreads across the finite sample that was simulated, or across one of its layers. Whether and where the real crystal orders would depend on its anisotropy and on quantum fluctuations, which are left out.", "The remaining notes are on the crystal's structure and ground state.", "Without a U, the gap in r²SCAN of a compound with moments on an open d shell can be several times too narrow."]}, "run_times": {"this_property": ["r²SCAN single point, 32 runs (spin-polarised): from 8 s (16 atoms, 84 k-points) to 29 s (32 atoms, 60 k-points) on 16 vCPUs (AMD EPYC), summing to 8.3 min.", "UppASD, classical Heisenberg Monte Carlo temperature scan with the model's ground state (2 spins and 6 couplings per cell, supercells of some thousands of spins): 91 s on 16 vCPUs (AMD EPYC).", "Together these used 2.6 vCPU-hours."]}}